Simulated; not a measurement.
{"formula": "Li3Pu2HfSe6", "space_group": "C2/m", "property": "relaxed structure and formation energy", "method": {"name": "r²SCAN", "program": "dft", "known_error": "On compounds of Pa to Cm in our tests, with or without rVV10, it missed over 50 measured formation enthalpies by 0.07 to 0.08 eV per atom and 147 volumes by 2.2% on average."}, "notes": ["A learned potential took the relaxation's first steps, and DFT finished it. No distortion of lower symmetry was looked for, except any that an order of spins or orbitals brings, so the crystal may be unstable against one.", "The values with spin–orbit coupling rest on a further run, with no atom moved and the spins started along c. All the others leave it out. With Pa to Cm we haven't tested the coupling's effect on the formation energy against measurement, and it can differ much between functionals and between programs.", "The hull is built from a list of measured and predicted phases of these elements, in the same method. Most of those were relaxed by a learned potential and then loosely by DFT, which in a few left the potential's cell as it was.", "In our tests the cohesive energies of 22 transition metals missed by 0.4 eV per atom on average, and a compound carries its elements' errors in proportion.", "In our tests the cohesive energies of Th to Cm missed by up to 1 eV per atom.", "The density takes Pu's mass number as 244.", "The states at the Fermi level are averaged over about 0.1 eV.", "A label such as Li1 counts that element's sites, in the structure's order.", "Our list of phases has no other structure of this formula, so none was compared.", "A partly filled 5f shell has several states in r²SCAN, and a calculation can end in one that is up to 0.1 eV per atom above the lowest, with another gap and another ranking of the magnetic orders. In our tests, r²SCAN's volumes for metals with moments on plutonium ran from 6% too small to 10% too large.", "The moments on plutonium are the spins alone, without the orbital moment, which opposes the spin and is usually as large or larger. The real moments on plutonium, and their order, may be quite different, and in many such metals they vanish. With five 5f electrons plutonium's real moment is about 1 μB at most, and with six it is zero, so a larger spin here doesn't mean a larger real moment.", "Plutonium has no stable isotope, so this crystal is radioactive.", "DFT can miss strong correlation in the 5f bands of plutonium, so the real states at the Fermi level may be quite different.", "r²SCAN can give a metal moments that are too large, or that the real one lacks, and can choose the wrong order."], "caution": "Some of these results are doubtful; see the notes after them.", "values": {"formation_energy_eV_per_atom": -1.66, "energy_above_hull_meV_per_atom": 31, "cohesive_energy_eV_per_atom": 4.39, "band_gap_eV": 0.0, "states_at_fermi_level_per_eV_per_atom": 0.55, "unenhanced_sommerfeld_coefficient_mJ_per_K2_per_mol_of_atoms": 1.3, "density_g_per_cm3": 6.9, "volume_Å3_per_atom": 23.3, "magnetic_order": "ferromagnetic", "kind_of_order_is_decided_in_this_method": false, "net_moment_μB_per_formula_unit": 11.0, "formation_energy_with_spin_orbit_eV_per_atom": -1.636, "band_gap_with_spin_orbit_eV": 0.0, "states_at_fermi_level_with_spin_orbit_per_eV_per_atom": 0.54, "dimensions_of_bonding": 3, "is_polar": false, "nearest_neighbours_Å": {"Li–Se": 2.69, "Hf–Se": 2.71, "Pu–Se": 2.92}, "neighbours": {"Li1": "6 Se (4 at 2.79 and 2 at 2.95 Å) [LiSe₆ octahedron, angles 85 to 95°]", "Li2": "6 Se (2 at 2.69, 2 at 2.73 and 2 at 3.18 Å) [LiSe₆ octahedron, uneven bonds, angles 81 to 94°]", "Pu": "6 Se (2 at 2.92, 2 at 2.93 and 2 at 2.94 Å) [PuSe₆ octahedron, angles 83 to 94°]", "Hf": "6 Se (2 at 2.71 and 4 at 2.72 Å) [HfSe₆ octahedron]", "Se1": "3 Li (2 at 2.69 and 1 at 2.95 Å), 1 Hf at 2.71 Å and 2 Pu at 2.92 Å", "Se2": "1 Hf at 2.72 Å, 3 Li (1 at 2.73, 1 at 2.79 and 1 at 3.18 Å) and 2 Pu at 2.93 and 2.94 Å"}, "shortest_distances_of_other_pairs_Å": {"Li–Li": 3.72, "Li–Hf": 3.9}, "lowest_mixture_of_other_formulas": [{"formula": "Li2HfSe3", "space_group": "C2/m", "share_of_atoms": 0.417, "formation_energy_eV_per_atom": -1.529, "structure_is_from": "Alexandria"}, {"formula": "Pu3Se4", "space_group": "I-43d", "share_of_atoms": 0.389, "formation_energy_eV_per_atom": -2.002, "structure_is_from": "the Materials Project"}, {"formula": "Li2Se", "space_group": "Fm-3m", "share_of_atoms": 0.167, "formation_energy_eV_per_atom": -1.429, "structure_is_from": "the Materials Project"}, {"formula": "HfSe", "space_group": "P-6m2", "share_of_atoms": 0.028, "formation_energy_eV_per_atom": -1.331, "structure_is_by_analogy": true}], "energy_above_that_mixture_meV_per_atom": 31}, "structure": {"cell": {"a": 7.017, "b": 12.357, "c": 6.844, "beta": 109.54}, "sites": [["Li", "2a", 0, 0, 0], ["Li", "4g", 0, 0.3494, 0], ["Pu", "4h", 0, 0.1682, 0.5], ["Hf", "2d", 0, 0.5, 0.5], ["Se", "4i", 0.2669, 0, 0.7462], ["Se", "8j", 0.2351, 0.3468, 0.7521]], "relaxed_in": "r²SCAN", "before_relaxation": {"source": "a calculated one from the Alexandria database", "space_group": "C2/m", "cell": {"a": 6.978, "b": 12.106, "c": 6.857, "beta": 109.8}, "sites": [["Li", "2a", 0, 0, 0], ["Li", "4g", 0, 0.3388, 0], ["Pu", "4h", 0, 0.1675, 0.5], ["Hf", "2d", 0, 0.5, 0.5], ["Se", "4i", 0.2689, 0, 0.7489], ["Se", "8j", 0.2409, 0.3436, 0.7539]]}}, "notes_on_the_results": {"notes": ["Through its 6 Se, each Li shares edges with 6 Li, 4 Pu and 2 Hf, and corners with 4 Pu and 2 Hf. Through its 6 Se, Pu shares edges with 6 Li, 3 Pu and 3 Hf, and corners with 6 Li. Through its 6 Se, Hf shares edges with 6 Li and 6 Pu, and corners with 6 Li.", "The formation energy is relative to bcc Li, distorted δ-Pu (not its usual form, antiferromagnetic in r²SCAN, unlike the real metal), hcp Hf and trigonal Se.", "The magnetic order is undecided, since the lowest states are too close to rank with confidence."]}, "run_times": {"relaxation_and_ground_state": ["The learned potential PET-OMat, first guess at the structure, which DFT may not use (12 atoms): 11 s on 4 vCPUs (AMD EPYC).", "r²SCAN single point (12 atoms, 36 k-points, spin-polarised): 3.1 min on 4 vCPUs (Intel Xeon).", "r²SCAN single point, 21 runs (spin-polarised): from 19 s (12 atoms, 5×5×5 k-mesh, light settings) to 4.4 min (24 atoms, 192 k-points) on 16 vCPUs, summing to 49 min.", "r²SCAN single point, 2 runs (48 atoms, spin-polarised): 36 min (48 k-points, light settings) and 59 min (96 k-points) on 32 vCPUs (Intel Xeon).", "r²SCAN relaxation (12 atoms, 160 k-points, spin-polarised, 8 steps): 2.8 min on 16 vCPUs (AMD EPYC).", "r²SCAN relaxation (48 atoms, 36 k-points, spin-polarised, 5 steps): 1.9 h on 32 vCPUs (Intel Xeon).", "r²SCAN relaxation, with its SCF unconverged (48 atoms, 36 k-points, spin-polarised): 12 min on 16 vCPUs (Intel Xeon).", "r²SCAN single point, with its SCF unconverged (48 atoms, 96 k-points, spin-polarised): 32 min on 16 vCPUs (Intel Xeon).", "r²SCAN single point with band energies, 2 runs (12 atoms, 384 k-points, spin-polarised): 3.7 min (bands at 42 k-points) and 5.4 min (bands at 272 k-points) on 16 vCPUs (Intel Xeon).", "r²SCAN single point with density of states (12 atoms, 80 k-points, 640-point k-mesh for the density of states, spin-polarised): 64 s on 16 vCPUs (Intel Xeon).", "r²SCAN+SOC single point with density of states (12 atoms, 80 k-points, 640-point k-mesh for the density of states): 17 min on 16 vCPUs (Intel Xeon).", "Together these used 143 vCPU-hours."]}}